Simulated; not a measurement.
{"formula": "CsLiBaP2O7", "space_group": "P2_1/c", "property": "surface energy and band edges", "of": {"face": "(0 1 1)", "termination": "O (out of Cs2O), with P at 1.46 Å, O at 1.69 Å, Li at 2.01 Å, O at 2.10 Å, 2 O at 2.24 Å, 2 Cs (out of Cs2O) at 2.55 Å and 2 O at 2.86 Å beneath it as cut"}, "method": {"name": "r²SCAN on a slab", "program": "dft"}, "notes": ["The cut isn't flat, but goes round some atoms.", "The cut breaks 11.3 Cs–O (3.03 to 3.61 Å), 3.8 Ba–O (2.72 to 2.89 Å) and 3.8 Li–O (1.89 to 1.90 Å) bonds per nm², besides 1.9 Cs–O (3.85 Å) contacts, for the two new faces together.", "The slab is bare and stoichiometric. A learned potential (PET-OMat) chose its cut and starting positions, from which r²SCAN relaxed it, with its middle held.", "The remaining notes are on the crystal's structure and ground state.", "The gap in r²SCAN is typically 20 to 30% too narrow, by our tests."], "caution": "Some of these results are doubtful; see the notes after them.", "structure": {"cell": {"a": 7.106, "b": 10.838, "c": 10.732, "beta": 105.66}, "sites": [["Cs", "4e", 0.2467, 0.1727, 0.0042], ["Li", "4e", 0.3362, 0.7413, 0.6414], ["Ba", "4e", 0.195, 0.5577, 0.8781], ["P", "4e", 0.1632, 0.6351, 0.3374], ["P", "4e", 0.3774, 0.0155, 0.6974], ["O", "4e", 0.004, 0.0494, 0.1617], ["O", "4e", 0.1234, 0.7212, 0.221], ["O", "4e", 0.1803, 0.0576, 0.612], ["O", "4e", 0.2428, 0.705, 0.4632], ["O", "4e", 0.346, 0.5451, 0.3287], ["O", "4e", 0.4647, 0.586, 0.1304], ["O", "4e", 0.4804, 0.6204, 0.7565]], "relaxed_in": "r²SCAN", "starting_structure": "a measured one from the Crystallography Open Database", "slab": {"atoms": 144, "thickness_A": 22.4, "surface_cell": {"a": 7.11, "b": 15.25, "gamma": 100.9}}}, "values": {"surface_energy_J_per_m2": null, "ionisation_energy_eV": null, "electron_affinity_eV": null}, "ground_state": {"method": "r²SCAN", "program": "dft", "energy_above_hull_meV_per_atom": 0, "magnetic_order": "none"}, "notes_on_the_results": {"notes": ["More than 3.5 Å below the face, neighbouring atoms move 0.6 Å against each other as the slab relaxes, so it may no longer be a piece of this crystal. So its figures are unreliable, and none is given as a value."], "on_the_method": {"known_error": "None applies, since it gives no value."}}, "run_times": {"this_property": ["The learned potential PET-OMat, first guess at the structure, which DFT may not use (48 atoms): 18 s on 4 vCPUs (AMD EPYC).", "The learned potential PET-OMat, screening and relaxations of candidate slabs, 4 runs: from 4.5 min (at most 128 atoms, 1 face) to 30 min (at most 200 atoms, 8 faces) on 16 vCPUs, summing to 60 min.", "r²SCAN relaxation in a fixed cell, 5 runs (6 k-points, cell with vacuum): from 38 s (48 atoms, 6 steps) to 6.7 min (144 atoms, 13 steps) on 16 vCPUs (Intel Xeon), summing to 13 min.", "r²SCAN single point, 9 runs: from 12 s (48 atoms, 4 k-points, cell with vacuum) to 3.0 min (144 atoms, 6 k-points, cell with vacuum) on 16 vCPUs, summing to 6.8 min.", "r²SCAN single point with band energies, 3 runs: from 22 s (48 atoms, 12 k-points, bands at 1 k-point) to 4.9 min (144 atoms, 6 k-points, bands at 17 k-points, cell with vacuum) on 16 vCPUs (Intel Xeon), summing to 7.6 min.", "r²SCAN single point with band energies (48 atoms, 6 k-points, bands at 1 k-point): 23 s on 4 vCPUs (Intel Xeon).", "HSE06 single point (48 atoms, 6 k-points): 22 s on 32 vCPUs (Intel Xeon).", "HSE06 single point (48 atoms, 4 k-points, cell with vacuum): 80 s on 16 vCPUs (Intel Xeon).", "Together these used 24 vCPU-hours.", "These runs were for 3 cuts of its faces together."]}}